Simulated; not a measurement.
{"material": "monolayer GaTe on Zr(0001)", "family": "contacts to monolayer semiconductors", "design": {"channel": "GaTe", "contact": "Zr", "face": null}, "system": "monolayer GaTe on Zr(0001)", "channel": "GaTe", "contact": "Zr", "contact_structure": "hcp", "contact_face": "(0001)", "method": "One unstrained sheet on a slab of the contact, relaxed in r²SCAN+rVV10 by our DFT code, with 0.1 eV of Gaussian smearing, from a structure that the learned potential PET-MAD had chosen and relaxed. The free sheet's HSE06 band edges, with spin–orbit shifts from r²SCAN in VASP, are placed by the electrostatic potential at the sheet's innermost atoms. The values are the cells' weighted mean.", "check_against_measurements": {"summary": "Against published spectra of 18 monolayers on clean conductors (such as those of Bruix et al.), hole barriers were 0.20 eV off (root mean square, and 0.64 at worst), and the change from one channel to another 0.13 eV off, while three monolayer transistors' electron barriers (Xing et al. and Liu et al.) were 0.16 to 0.63 eV under the calculated ones. The change from one contact to another is much less sure: in those spectra it was 0.23 eV off, no better than predicting no change (0.20), and in devices, mostly of thicker flakes that were calculated as one sheet, it was 0.34 eV off against 0.42, a gain that rests on one laboratory's series, with only 5 of 14 large calculated changes measured at half their size or more. One more measured contact gave no result, as its relaxation didn't settle. A later comparison, with one spectrum each of MoSSe, WSSe, PtTe₂, phosphorene, arsenene and PbI₂ (such as that of Sakano et al.), was worse: their hole barriers were 0.38 eV off (0.73 for phosphorene), and a change of channel 0.41 eV, against 0.73 for predicting none. Beyond those, only the dichalcogenides of Mo and W, PtSe₂, InSe and GaSe were compared. The other properties, the metallic compounds and most of the other contacts weren't.", "properties": {"electron barrier": {"bar": "missed, with an error of 0.23 eV in a change of contact in spectra, against 0.20 for predicting no change, though it met the bar in devices and, over all the spectra, for a change of channel", "least_change_taken_as_resolved": "0.45 eV"}, "hole barrier": {"bar": "missed, with an error of 0.23 eV in a change of contact in spectra, against 0.20 for predicting no change, though it met the bar in devices and, over all the spectra, for a change of channel", "least_change_taken_as_resolved": "0.45 eV"}}, "failed": {"a barrier's change between two contacts, against spectra": "an error in a change of 0.23 eV, against a bar of 0.40 and 0.20 for predicting no change, though it beat that against devices"}}, "limits": "This is an ideal, clean and static contact to an undoped sheet, unlike a metal that is evaporated straight onto one. The free sheet's edges are moved rigidly, which leaves out the contact's screening of the gap and the mixing of their states. Barriers read from transistors can be far lower. Only pure Fe, Co and Ni have spin, and no charge density wave is looked for, though a contact's free top layer can relax into one. The sheet can shift one thin slab's work function by up to about 0.3 eV.", "caution": "Some of these results are doubtful; see the notes after them.", "definitions": "The electron barrier is the sheet's conduction edge less the Fermi level, and the hole barrier the Fermi level less its valence edge. The spacing is between the two facing planes of atoms. The work of separation parts the two without letting either relax.", "free_sheet": {"structure": "GaSe type", "lattice_A": [4.064, 4.064], "ionisation_energy_eV": 5.626, "electron_affinity_eV": 3.504}, "values": {"electron_barrier_eV": 1.021, "hole_barrier_eV": 1.102, "work_function_of_slab_underside_eV": 4.348, "vacuum_level_change_on_adding_sheet_eV": 0.185, "rigid_work_of_separation_J_per_m2": 3.379, "spacing_between_outer_planes_A": 2.278}, "cells": [{"contact_thickness": "4 planes", "contact_strains": [-0.0012, -0.0012], "area_A2": 171.63, "weight": 0.5, "values": {"electron_barrier_eV": 1.027, "hole_barrier_eV": 1.096, "work_function_of_slab_underside_eV": 4.354, "vacuum_level_change_on_adding_sheet_eV": 0.185, "rigid_work_of_separation_J_per_m2": 3.397, "spacing_between_outer_planes_A": 2.272}, "largest_force_eV_per_A": 0.024, "structure_from_learned_potential": {"cell_A": [[-0.0, 14.078, 0.0], [-12.192, -7.039, 0.0], [0.0, 0.0, 30.15]], "symbols": ["Ga", "Ga", "Te", "Te", "Ga", "Ga", "Te", "Te", "Ga", "Ga", "Te", "Te", "Ga", "Ga", "Te", "Te", "Ga", "Ga", "Te", "Te", "Ga", "Ga", "Te", "Te", "Ga", "Ga", "Te", "Te", "Ga", "Ga", "Te", "Te", "Ga", "Ga", "Te", "Te", "Ga", "Ga", "Te", "Te", "Ga", "Ga", "Te", "Te", "Ga", "Ga", "Te", "Te", "Zr", "Zr", "Zr", "Zr", "Zr", "Zr", "Zr", "Zr", "Zr", "Zr", "Zr", "Zr", "Zr", "Zr", "Zr", "Zr", "Zr", "Zr", "Zr", "Zr", "Zr", "Zr", "Zr", "Zr", "Zr", "Zr", "Zr", "Zr", "Zr", "Zr", "Zr", "Zr", "Zr", "Zr", "Zr", "Zr", "Zr", "Zr", "Zr", "Zr", "Zr", "Zr", "Zr", "Zr", "Zr", "Zr", "Zr", "Zr", "Zr", "Zr", "Zr", "Zr", "Zr", "Zr", "Zr", "Zr", "Zr", "Zr", "Zr", "Zr", "Zr", "Zr", "Zr", "Zr", "Zr", "Zr", "Zr", "Zr", "Zr", "Zr", "Zr", "Zr", "Zr", "Zr", "Zr", "Zr"], "positions_A": [[-14.91, -2.304, 21.364], [-13.624, -2.254, 19.301], [-15.184, 0.225, 22.259], [-15.36, 0.063, 16.883], [-11.099, -2.179, 22.277], [-11.116, -2.167, 19.879], [-11.147, 0.438, 23.036], [-11.054, 0.061, 16.726], [-12.94, 1.214, 21.136], [-12.574, -0.079, 19.115], [-13.208, 3.824, 21.469], [-12.63, 3.219, 17.114], [-15.112, 4.896, 19.893], [-15.104, 4.869, 17.246], [-15.182, 7.05, 21.549], [-14.892, 7.787, 17.154], [-9.259, 1.303, 21.275], [-9.976, 0.09, 19.301], [-9.073, 3.825, 22.062], [-8.831, 3.49, 17.194], [-10.996, 5.035, 20.67], [-10.922, 4.863, 18.208], [-11.049, 7.181, 22.267], [-10.867, 7.207, 16.839], [-13.089, 8.599, 21.24], [-12.248, 9.636, 19.187], [-13.275, 10.54, 23.15], [-13.076, 10.818, 16.736], [-5.09, 1.388, 20.728], [-4.968, 1.486, 18.268], [-5.032, 3.662, 22.13], [-4.878, 3.945, 17.145], [-6.982, 4.933, 20.83], [-6.987, 4.938, 18.395], [-6.909, 7.278, 22.09], [-7.251, 7.241, 17.105], [-9.023, 8.692, 21.308], [-9.823, 9.751, 19.269], [-8.79, 10.735, 23.073], [-9.17, 10.763, 16.786], [-4.89, 8.317, 20.692], [-5.094, 8.437, 18.24], [-4.826, 10.844, 21.481], [-5.658, 10.786, 17.186], [-7.24, 11.873, 21.119], [-8.652, 12.132, 19.157], [-6.984, 14.326, 22.225], [-7.021, 14.463, 16.889], [-11.01, -4.081, 14.682], [-7.46, -3.855, 14.644], [-9.524, -1.216, 14.649], [-11.481, 1.777, 14.567], [-6.314, -0.965, 14.526], [-8.343, 1.911, 14.717], [-10.302, 4.686, 14.886], [-3.313, -0.449, 14.621], [-5.286, 2.105, 14.838], [-7.011, 4.842, 15.007], [-8.916, 7.407, 14.64], [-0.222, 0.034, 14.498], [-2.119, 2.531, 14.569], [-3.786, 5.176, 14.698], [-5.508, 7.688, 14.763], [-0.51, 5.695, 14.637], [-2.374, 8.333, 14.489], [-4.337, 10.693, 14.659], [-1.308, 11.279, 14.62], [-11.122, -2.223, 12.078], [-7.914, -1.852, 12.078], [-9.839, 0.741, 12.078], [-11.764, 3.334, 12.078], [-6.63, 1.111, 12.078], [-8.556, 3.705, 12.078], [-10.48, 6.298, 12.078], [-3.422, 1.482, 12.078], [-5.347, 4.075, 12.078], [-7.272, 6.668, 12.078], [-9.197, -4.816, 12.078], [-0.214, 1.852, 12.078], [-2.139, 4.446, 12.078], [-4.064, 7.039, 12.078], [-5.989, 9.632, 12.078], [-0.856, 7.409, 12.078], [-2.78, 10.002, 12.078], [-4.706, -1.482, 12.078], [-1.497, 12.966, 12.078], [-10.908, -4.075, 9.44], [-7.7, -3.705, 9.44], [-9.625, -1.111, 9.44], [-11.55, 1.482, 9.44], [-6.417, -0.741, 9.44], [-8.342, 1.852, 9.44], [-10.267, 4.446, 9.44], [-3.208, -0.37, 9.44], [-5.133, 2.223, 9.44], [-7.058, 4.816, 9.44], [-8.983, 7.409, 9.44], [0.0, 0.0, 9.44], [-1.925, 2.593, 9.44], [-3.85, 5.186, 9.44], [-5.775, 7.78, 9.44], [-0.642, 5.557, 9.44], [-2.567, 8.15, 9.44], [-4.492, 10.743, 9.44], [-1.283, 11.114, 9.44], [-11.122, -2.223, 7.0], [-7.914, -1.852, 7.0], [-9.839, 0.741, 7.0], [-11.764, 3.334, 7.0], [-6.63, 1.111, 7.0], [-8.556, 3.705, 7.0], [-10.48, 6.298, 7.0], [-3.422, 1.482, 7.0], [-5.347, 4.075, 7.0], [-7.272, 6.668, 7.0], [-9.197, -4.816, 7.0], [-0.214, 1.852, 7.0], [-2.139, 4.446, 7.0], [-4.064, 7.039, 7.0], [-5.989, 9.632, 7.0], [-0.856, 7.409, 7.0], [-2.78, 10.002, 7.0], [-4.706, -1.482, 7.0], [-1.497, 12.966, 7.0]]}, "structure_after_dft": {"cell_A": [[-0.0, 14.078, 0.0], [-12.192, -7.039, 0.0], [0.0, 0.0, 30.15]], "symbols": ["Ga", "Ga", "Te", "Te", "Ga", "Ga", "Te", "Te", "Ga", "Ga", "Te", "Te", "Ga", "Ga", "Te", "Te", "Ga", "Ga", "Te", "Te", "Ga", "Ga", "Te", "Te", "Ga", "Ga", "Te", "Te", "Ga", "Ga", "Te", "Te", "Ga", "Ga", "Te", "Te", "Ga", "Ga", "Te", "Te", "Ga", "Ga", "Te", "Te", "Ga", "Ga", "Te", "Te", "Zr", "Zr", "Zr", "Zr", "Zr", "Zr", "Zr", "Zr", "Zr", "Zr", "Zr", "Zr", "Zr", "Zr", "Zr", "Zr", "Zr", "Zr", "Zr", "Zr", "Zr", "Zr", "Zr", "Zr", "Zr", "Zr", "Zr", "Zr", "Zr", "Zr", "Zr", "Zr", "Zr", "Zr", "Zr", "Zr", "Zr", "Zr", "Zr", "Zr", "Zr", "Zr", "Zr", "Zr", "Zr", "Zr", "Zr", "Zr", "Zr", "Zr", "Zr", "Zr", "Zr", "Zr", "Zr", "Zr", "Zr", "Zr", "Zr", "Zr", "Zr", "Zr", "Zr", "Zr", "Zr", "Zr", "Zr", "Zr", "Zr", "Zr", "Zr", "Zr", "Zr", "Zr", "Zr", "Zr"], "positions_A": [[-15.146, -2.04, 21.282], [-13.878, -1.916, 19.208], [-15.433, 0.483, 22.182], [-15.668, 0.468, 16.924], [-11.277, -1.969, 22.198], [-11.337, -1.941, 19.824], [-11.34, 0.631, 23.021], [-11.347, 0.067, 16.704], [-13.136, 1.466, 21.149], [-12.687, 0.21, 19.12], [-13.368, 4.067, 21.503], [-12.564, 3.294, 17.07], [-15.217, 5.048, 19.701], [-15.025, 4.909, 17.08], [-15.378, 7.235, 21.428], [-15.163, 7.914, 16.999], [-9.411, 1.476, 21.296], [-10.113, 0.302, 19.273], [-9.236, 4.008, 22.071], [-8.811, 3.541, 17.239], [-11.129, 5.182, 20.619], [-10.862, 5.032, 18.174], [-11.311, 7.376, 22.128], [-11.011, 7.361, 16.837], [-13.335, 8.858, 21.104], [-12.507, 9.937, 19.093], [-13.502, 10.779, 23.037], [-13.444, 11.059, 16.694], [-5.304, 1.558, 20.594], [-5.316, 1.672, 18.14], [-5.206, 3.823, 22.02], [-4.972, 4.188, 17.263], [-7.177, 5.141, 20.832], [-7.127, 5.194, 18.398], [-7.148, 7.476, 22.092], [-7.414, 7.437, 16.94], [-9.25, 8.85, 21.243], [-10.084, 9.915, 19.204], [-8.986, 10.889, 23.002], [-9.266, 10.898, 16.775], [-5.181, 8.559, 20.667], [-5.445, 8.748, 18.216], [-4.963, 11.066, 21.466], [-5.735, 11.213, 17.166], [-7.402, 12.019, 21.068], [-8.834, 12.311, 19.12], [-7.116, 14.479, 22.165], [-7.293, 14.503, 16.784], [-11.066, -4.09, 14.693], [-7.535, -3.902, 14.654], [-9.51, -1.095, 14.664], [-11.417, 1.83, 14.567], [-6.328, -1.017, 14.534], [-8.358, 2.074, 14.666], [-10.461, 4.738, 15.007], [-3.446, -0.581, 14.602], [-5.245, 2.094, 15.03], [-7.065, 4.877, 15.015], [-9.08, 7.411, 14.554], [-0.377, 0.005, 14.529], [-2.188, 2.467, 14.541], [-3.71, 5.174, 14.821], [-5.577, 7.604, 14.618], [-0.47, 5.663, 14.524], [-2.263, 8.171, 14.53], [-4.35, 10.471, 14.751], [-1.385, 11.239, 14.576], [-11.122, -2.223, 12.115], [-7.914, -1.852, 12.115], [-9.839, 0.741, 12.115], [-11.764, 3.334, 12.115], [-6.63, 1.111, 12.115], [-8.556, 3.705, 12.115], [-10.48, 6.298, 12.115], [-3.422, 1.482, 12.115], [-5.347, 4.075, 12.115], [-7.272, 6.668, 12.115], [-9.197, -4.816, 12.115], [-0.214, 1.852, 12.115], [-2.139, 4.446, 12.115], [-4.064, 7.039, 12.115], [-5.989, 9.632, 12.115], [-0.856, 7.409, 12.115], [-2.78, 10.002, 12.115], [-4.706, -1.482, 12.115], [-1.497, 12.966, 12.115], [-10.908, -4.075, 9.469], [-7.7, -3.705, 9.469], [-9.625, -1.111, 9.469], [-11.55, 1.482, 9.469], [-6.417, -0.741, 9.469], [-8.342, 1.852, 9.469], [-10.267, 4.446, 9.469], [-3.208, -0.37, 9.469], [-5.133, 2.223, 9.469], [-7.058, 4.816, 9.469], [-8.983, 7.409, 9.469], [0.0, 0.0, 9.469], [-1.925, 2.593, 9.469], [-3.85, 5.186, 9.469], [-5.775, 7.78, 9.469], [-0.642, 5.557, 9.469], [-2.567, 8.15, 9.469], [-4.492, 10.743, 9.469], [-1.283, 11.114, 9.469], [-11.122, -2.223, 7.049], [-7.914, -1.852, 7.049], [-9.839, 0.741, 7.049], [-11.764, 3.334, 7.049], [-6.63, 1.111, 7.049], [-8.556, 3.705, 7.049], [-10.48, 6.298, 7.049], [-3.422, 1.482, 7.049], [-5.347, 4.075, 7.049], [-7.272, 6.668, 7.049], [-9.197, -4.816, 7.049], [-0.214, 1.852, 7.049], [-2.139, 4.446, 7.049], [-4.064, 7.039, 7.049], [-5.989, 9.632, 7.049], [-0.856, 7.409, 7.049], [-2.78, 10.002, 7.049], [-4.706, -1.482, 7.049], [-1.497, 12.966, 7.049]]}}, {"contact_thickness": "5 planes", "contact_strains": [-0.0012, -0.0012], "area_A2": 171.63, "weight": 0.5, "values": {"electron_barrier_eV": 1.015, "hole_barrier_eV": 1.108, "work_function_of_slab_underside_eV": 4.342, "vacuum_level_change_on_adding_sheet_eV": 0.186, "rigid_work_of_separation_J_per_m2": 3.361, "spacing_between_outer_planes_A": 2.285}, "largest_force_eV_per_A": 0.02, "structure_from_learned_potential": {"cell_A": [[-0.0, 14.078, 0.0], [-12.192, -7.039, 0.0], [0.0, 0.0, 32.709]], "symbols": ["Ga", "Ga", "Te", "Te", "Ga", "Ga", "Te", "Te", "Ga", "Ga", "Te", "Te", "Ga", "Ga", "Te", "Te", "Ga", "Ga", "Te", "Te", "Ga", "Ga", "Te", "Te", "Ga", "Ga", "Te", "Te", "Ga", "Ga", "Te", "Te", "Ga", "Ga", "Te", "Te", "Ga", "Ga", "Te", "Te", "Ga", "Ga", "Te", "Te", "Ga", "Ga", "Te", "Te", "Zr", "Zr", "Zr", "Zr", "Zr", "Zr", "Zr", "Zr", "Zr", "Zr", "Zr", "Zr", "Zr", "Zr", "Zr", "Zr", "Zr", "Zr", "Zr", "Zr", "Zr", "Zr", "Zr", "Zr", "Zr", "Zr", "Zr", "Zr", "Zr", "Zr", "Zr", "Zr", "Zr", "Zr", "Zr", "Zr", "Zr", "Zr", "Zr", "Zr", "Zr", "Zr", "Zr", "Zr", "Zr", "Zr", "Zr", "Zr", "Zr", "Zr", "Zr", "Zr", "Zr", "Zr", "Zr", "Zr", "Zr", "Zr", "Zr", "Zr", "Zr", "Zr", "Zr", "Zr", "Zr", "Zr", "Zr", "Zr", "Zr", "Zr", "Zr", "Zr", "Zr", "Zr", "Zr", "Zr", "Zr", "Zr", "Zr", "Zr", "Zr", "Zr", "Zr", "Zr", "Zr", "Zr", "Zr", "Zr", "Zr", "Zr", "Zr", "Zr", "Zr", "Zr", "Zr"], "positions_A": [[-11.906, -3.464, 23.233], [-11.886, -3.709, 20.765], [-11.994, -1.268, 24.785], [-11.629, -1.366, 19.441], [-7.964, -3.522, 23.416], [-7.961, -3.561, 20.977], [-7.898, -1.15, 24.617], [-8.004, -1.242, 19.614], [-10.006, 0.263, 23.847], [-10.764, 1.289, 21.786], [-9.798, 2.264, 25.665], [-9.904, 2.27, 19.387], [-12.056, 3.514, 24.858], [-11.971, 3.48, 22.462], [-12.091, 6.084, 25.674], [-11.978, 5.675, 19.296], [-5.845, -0.072, 23.291], [-5.944, 0.027, 20.835], [-5.817, 2.406, 24.258], [-6.408, 2.41, 19.703], [-8.217, 3.452, 23.799], [-9.486, 3.721, 21.731], [-7.907, 5.888, 24.928], [-7.965, 5.906, 19.392], [-10.185, 6.896, 23.914], [-10.836, 5.733, 21.871], [-10.007, 9.437, 24.7], [-9.773, 9.022, 19.701], [-1.703, -0.171, 23.766], [-1.209, -1.451, 21.738], [-1.939, 2.453, 24.182], [-1.632, 1.696, 19.982], [-3.925, 3.557, 22.616], [-3.818, 3.538, 19.948], [-3.93, 5.745, 24.281], [-3.716, 6.405, 19.668], [-6.068, 7.014, 23.365], [-6.02, 7.054, 20.89], [-5.947, 9.346, 24.66], [-5.745, 9.546, 19.89], [-1.806, 7.269, 23.788], [-0.991, 8.307, 21.739], [-2.029, 9.2, 25.709], [-1.751, 9.395, 19.272], [-3.648, 10.492, 23.937], [-2.31, 10.482, 21.904], [-3.97, 12.975, 24.902], [-4.027, 12.768, 19.522], [-10.903, -3.748, 17.307], [-7.682, -3.666, 17.59], [-9.666, -1.058, 17.199], [-11.724, 1.522, 17.223], [-6.205, -0.924, 17.268], [-8.206, 1.71, 17.186], [-10.223, 4.41, 17.259], [-3.0, -0.283, 17.11], [-4.959, 2.102, 17.23], [-6.994, 4.598, 17.085], [-8.981, 7.526, 17.192], [0.088, 0.318, 17.091], [-1.947, 2.724, 17.336], [-3.974, 4.994, 17.203], [-5.934, 7.601, 17.574], [-0.885, 5.588, 17.045], [-2.846, 7.987, 17.136], [-4.446, 10.633, 17.423], [-1.213, 11.22, 17.126], [-11.122, -2.223, 14.653], [-7.914, -1.852, 14.653], [-9.839, 0.741, 14.653], [-11.764, 3.334, 14.653], [-6.63, 1.111, 14.653], [-8.556, 3.705, 14.653], [-10.48, 6.298, 14.653], [-3.422, 1.482, 14.653], [-5.347, 4.075, 14.653], [-7.272, 6.668, 14.653], [-9.197, -4.816, 14.653], [-0.214, 1.852, 14.653], [-2.139, 4.446, 14.653], [-4.064, 7.039, 14.653], [-5.989, 9.632, 14.653], [-0.856, 7.409, 14.653], [-2.78, 10.002, 14.653], [-4.706, -1.482, 14.653], [-1.497, 12.966, 14.653], [-10.908, -4.075, 12.062], [-7.7, -3.705, 12.062], [-9.625, -1.111, 12.062], [-11.55, 1.482, 12.062], [-6.417, -0.741, 12.062], [-8.342, 1.852, 12.062], [-10.267, 4.446, 12.062], [-3.208, -0.37, 12.062], [-5.133, 2.223, 12.062], [-7.058, 4.816, 12.062], [-8.983, 7.409, 12.062], [0.0, 0.0, 12.062], [-1.925, 2.593, 12.062], [-3.85, 5.186, 12.062], [-5.775, 7.78, 12.062], [-0.642, 5.557, 12.062], [-2.567, 8.15, 12.062], [-4.492, 10.743, 12.062], [-1.283, 11.114, 12.062], [-11.122, -2.223, 9.435], [-7.914, -1.852, 9.435], [-9.839, 0.741, 9.435], [-11.764, 3.334, 9.435], [-6.63, 1.111, 9.435], [-8.556, 3.705, 9.435], [-10.48, 6.298, 9.435], [-3.422, 1.482, 9.435], [-5.347, 4.075, 9.435], [-7.272, 6.668, 9.435], [-9.197, -4.816, 9.435], [-0.214, 1.852, 9.435], [-2.139, 4.446, 9.435], [-4.064, 7.039, 9.435], [-5.989, 9.632, 9.435], [-0.856, 7.409, 9.435], [-2.78, 10.002, 9.435], [-4.706, -1.482, 9.435], [-1.497, 12.966, 9.435], [-10.908, -4.075, 7.0], [-7.7, -3.705, 7.0], [-9.625, -1.111, 7.0], [-11.55, 1.482, 7.0], [-6.417, -0.741, 7.0], [-8.342, 1.852, 7.0], [-10.267, 4.446, 7.0], [-3.208, -0.37, 7.0], [-5.133, 2.223, 7.0], [-7.058, 4.816, 7.0], [-8.983, 7.409, 7.0], [0.0, 0.0, 7.0], [-1.925, 2.593, 7.0], [-3.85, 5.186, 7.0], [-5.775, 7.78, 7.0], [-0.642, 5.557, 7.0], [-2.567, 8.15, 7.0], [-4.492, 10.743, 7.0], [-1.283, 11.114, 7.0]]}, "structure_after_dft": {"cell_A": [[-0.0, 14.078, 0.0], [-12.192, -7.039, 0.0], [0.0, 0.0, 32.709]], "symbols": ["Ga", "Ga", "Te", "Te", "Ga", "Ga", "Te", "Te", "Ga", "Ga", "Te", "Te", "Ga", "Ga", "Te", "Te", "Ga", "Ga", "Te", "Te", "Ga", "Ga", "Te", "Te", "Ga", "Ga", "Te", "Te", "Ga", "Ga", "Te", "Te", "Ga", "Ga", "Te", "Te", "Ga", "Ga", "Te", "Te", "Ga", "Ga", "Te", "Te", "Ga", "Ga", "Te", "Te", "Zr", "Zr", "Zr", "Zr", "Zr", "Zr", "Zr", "Zr", "Zr", "Zr", "Zr", "Zr", "Zr", "Zr", "Zr", "Zr", "Zr", "Zr", "Zr", "Zr", "Zr", "Zr", "Zr", "Zr", "Zr", "Zr", "Zr", "Zr", "Zr", "Zr", "Zr", "Zr", "Zr", "Zr", "Zr", "Zr", "Zr", "Zr", "Zr", "Zr", "Zr", "Zr", "Zr", "Zr", "Zr", "Zr", "Zr", "Zr", "Zr", "Zr", "Zr", "Zr", "Zr", "Zr", "Zr", "Zr", "Zr", "Zr", "Zr", "Zr", "Zr", "Zr", "Zr", "Zr", "Zr", "Zr", "Zr", "Zr", "Zr", "Zr", "Zr", "Zr", "Zr", "Zr", "Zr", "Zr", "Zr", "Zr", "Zr", "Zr", "Zr", "Zr", "Zr", "Zr", "Zr", "Zr", "Zr", "Zr", "Zr", "Zr", "Zr", "Zr", "Zr", "Zr", "Zr"], "positions_A": [[-11.773, -3.341, 23.235], [-11.532, -3.505, 20.787], [-11.96, -1.146, 24.737], [-11.644, -1.198, 19.417], [-7.833, -3.408, 23.412], [-7.783, -3.363, 20.976], [-7.792, -1.063, 24.658], [-8.052, -1.114, 19.53], [-9.9, 0.317, 23.834], [-10.721, 1.381, 21.791], [-9.632, 2.36, 25.585], [-9.921, 2.349, 19.352], [-11.926, 3.574, 24.777], [-11.982, 3.598, 22.403], [-11.987, 6.173, 25.602], [-11.972, 5.615, 19.29], [-5.827, 0.029, 23.234], [-6.076, 0.208, 20.78], [-5.612, 2.533, 24.038], [-6.389, 2.674, 19.726], [-8.052, 3.482, 23.645], [-9.475, 3.776, 21.69], [-7.768, 5.945, 24.734], [-7.929, 5.986, 19.376], [-10.065, 7.023, 23.874], [-10.758, 5.84, 21.853], [-9.88, 9.545, 24.676], [-9.486, 9.133, 19.736], [-1.584, -0.032, 23.725], [-1.154, -1.294, 21.694], [-1.83, 2.568, 24.08], [-1.023, 1.807, 19.668], [-3.674, 3.551, 22.268], [-3.478, 3.409, 19.646], [-3.833, 5.739, 24.0], [-3.61, 6.434, 19.578], [-5.949, 7.104, 23.171], [-5.946, 7.22, 20.716], [-5.854, 9.365, 24.602], [-5.632, 9.727, 19.818], [-1.79, 7.366, 23.687], [-0.953, 8.428, 21.669], [-1.961, 9.288, 25.617], [-1.891, 9.57, 19.272], [-3.606, 10.542, 23.86], [-2.331, 10.652, 21.792], [-3.889, 13.067, 24.751], [-4.11, 13.018, 19.515], [-11.05, -3.808, 17.424], [-7.688, -3.641, 17.517], [-9.716, -1.091, 17.144], [-11.721, 1.466, 17.268], [-6.218, -0.893, 17.21], [-8.187, 1.675, 17.222], [-10.167, 4.442, 17.242], [-2.929, -0.328, 17.119], [-4.993, 1.975, 17.303], [-6.963, 4.55, 17.122], [-8.985, 7.579, 17.211], [0.118, 0.33, 17.148], [-2.034, 2.701, 17.156], [-4.066, 4.976, 17.178], [-5.881, 7.654, 17.552], [-1.004, 5.548, 17.109], [-2.816, 8.018, 17.12], [-4.36, 10.736, 17.375], [-1.132, 11.234, 17.11], [-11.122, -2.223, 14.686], [-7.914, -1.852, 14.686], [-9.839, 0.741, 14.686], [-11.764, 3.334, 14.686], [-6.63, 1.111, 14.686], [-8.556, 3.705, 14.686], [-10.48, 6.298, 14.686], [-3.422, 1.482, 14.686], [-5.347, 4.075, 14.686], [-7.272, 6.668, 14.686], [-9.197, -4.816, 14.686], [-0.214, 1.852, 14.686], [-2.139, 4.446, 14.686], [-4.064, 7.039, 14.686], [-5.989, 9.632, 14.686], [-0.856, 7.409, 14.686], [-2.78, 10.002, 14.686], [-4.706, -1.482, 14.686], [-1.497, 12.966, 14.686], [-10.908, -4.075, 12.118], [-7.7, -3.705, 12.118], [-9.625, -1.111, 12.118], [-11.55, 1.482, 12.118], [-6.417, -0.741, 12.118], [-8.342, 1.852, 12.118], [-10.267, 4.446, 12.118], [-3.208, -0.37, 12.118], [-5.133, 2.223, 12.118], [-7.058, 4.816, 12.118], [-8.983, 7.409, 12.118], [0.0, 0.0, 12.118], [-1.925, 2.593, 12.118], [-3.85, 5.186, 12.118], [-5.775, 7.78, 12.118], [-0.642, 5.557, 12.118], [-2.567, 8.15, 12.118], [-4.492, 10.743, 12.118], [-1.283, 11.114, 12.118], [-11.122, -2.223, 9.481], [-7.914, -1.852, 9.481], [-9.839, 0.741, 9.481], [-11.764, 3.334, 9.481], [-6.63, 1.111, 9.481], [-8.556, 3.705, 9.481], [-10.48, 6.298, 9.481], [-3.422, 1.482, 9.481], [-5.347, 4.075, 9.481], [-7.272, 6.668, 9.481], [-9.197, -4.816, 9.481], [-0.214, 1.852, 9.481], [-2.139, 4.446, 9.481], [-4.064, 7.039, 9.481], [-5.989, 9.632, 9.481], [-0.856, 7.409, 9.481], [-2.78, 10.002, 9.481], [-4.706, -1.482, 9.481], [-1.497, 12.966, 9.481], [-10.908, -4.075, 7.064], [-7.7, -3.705, 7.064], [-9.625, -1.111, 7.064], [-11.55, 1.482, 7.064], [-6.417, -0.741, 7.064], [-8.342, 1.852, 7.064], [-10.267, 4.446, 7.064], [-3.208, -0.37, 7.064], [-5.133, 2.223, 7.064], [-7.058, 4.816, 7.064], [-8.983, 7.409, 7.064], [0.0, 0.0, 7.064], [-1.925, 2.593, 7.064], [-3.85, 5.186, 7.064], [-5.775, 7.78, 7.064], [-0.642, 5.557, 7.064], [-2.567, 8.15, 7.064], [-4.492, 10.743, 7.064], [-1.283, 11.114, 7.064]]}}], "notes_on_the_results": {"notes": ["in the first cell, the contact's top atoms have rearranged, by up to 0.49 Å over the learned potential's relaxation and DFT's, while the slab's underside was held flat, so the barriers and the step in the vacuum level include any change that this makes in the contact", "in the first cell, the atoms of the sheet's lowest plane lie from 2.02 to 2.59 Å over the contact's top plane, and the barriers are means over places that differ by up to 0.72 eV", "in the second cell, the atoms of the sheet's lowest plane lie from 2.03 to 2.58 Å over the contact's top plane, and the barriers are means over places that differ by up to 0.73 eV", "a bond in the sheet has changed by over 10%, so the barriers only say where the free sheet's edges would lie"]}, "run_times": ["starting structure from the learned potential PET-MAD, 2 runs (124 to 143 atoms): 194 to 214 s each on 16 vCPUs (AMD EPYC).", "r²SCAN+rVV10 relaxation in our DFT code, 2 runs (124 to 143 atoms): 3,439 to 4,270 s each on 60 vCPUs (Intel Xeon).", "r²SCAN+rVV10 single point in our DFT code, 2 runs (124 to 143 atoms): 328 to 662 s each on 60 vCPUs (AMD EPYC, Intel Xeon).", "r²SCAN+rVV10 single points on the whole and its two parts in our DFT code, 2 runs (124 to 143 atoms): 420 to 729 s each on 60 vCPUs (Intel Xeon)."]}